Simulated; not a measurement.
{"formula": "CoPtZn2", "space_group": "P4/mmm", "property": "orbital make-up of the electronic states", "method": {"name": "r²SCAN, with Löwdin's projections of the states", "program": "our DFT code", "known_error": "In our tests on 61 crystals, our DFT code and VASP agreed within 0.05 eV on a centre and 1 point on a share nine times in ten, but another choice of orbitals often changes a share by 10 to 60% of itself, and typically moves a centre by 0.1 eV, or by 0.3 for an early metal's d and 0.7 for a metal's p."}, "notes": ["Our DFT code projects the states on free atoms' orbitals, made orthogonal by Löwdin's method, and our own script averages over energy, so counts and shares are approximate.", "A shell's centre is the mean energy of the middle 80% of its filled states, over all its element's atoms, and its marks are the means around their 10% and 90% points. Its count includes its share of the bonds, so a formally empty shell has one too.", "In our tests against measurement (in arXiv:1505.05245 and arXiv:2007.11150), r²SCAN put the d states of Zn and Cd 1.6 to 3.2 eV too high.", "Energies are from the Fermi level, and states are counted down to −12 eV, or −17 for Zn 3d. A shell may have gaps between its marks, so its centre is a mean and needn't be a level. Weight in a distant band can pull a mark far out, and the centre too.", "Densities of states are of both spins, and are converged to about 5%, except beside narrow peaks and in dips. Those at the Fermi level are averaged over about 0.1 eV, so beside a steep edge they take in its tail.", "These states are calculated without spin–orbit coupling, which would split Pt 5d.", "The remaining notes are on the crystal's structure and ground state.", "r²SCAN puts the magnetic metals Cr, Fe and Co too low in energy beside many of their compounds, so one that has been made can seem unstable, most of all where that element is among its competing phases.", "r²SCAN can give a metal moments that are too large, or that the real one lacks, and can choose the wrong order."], "caution": "Some of these results are doubtful; see the notes after them.", "values": {"filled_shells": {"Co 3d": {"electrons_per_atom": 7.9, "centre_eV": -2.43, "lower_mark_eV": -4.5, "upper_mark_eV": -0.9}, "Pt 5d": {"electrons_per_atom": 9.3, "centre_eV": -3.71, "lower_mark_eV": -6.3, "upper_mark_eV": -1.7}, "Zn 3d": {"electrons_per_atom": 10.0, "centre_eV": -7.58, "lower_mark_eV": -8.1, "upper_mark_eV": -6.7}}, "states_at_the_fermi_level_per_eV_per_atom": 0.29, "mean_states_per_eV_per_atom_in_ranges_from_the_fermi_level": {"−1.5 to 0 eV": 0.66, "−0.3 to 0 eV": 0.31, "0 to 0.3 eV": 0.26, "0 to 1.5 eV": 0.47}, "shares_at_the_fermi_level_percent": {"Co 3d": 35, "Pt 5d": 17, "Zn 3d": 2, "the rest": 47}, "states_at_the_fermi_level_per_eV_per_atom_of_its_element": {"Co 3d": 0.4, "Pt 5d": 0.19, "Zn 3d": 0.009}}, "structure": {"cell": {"a": 3.845, "c": 3.601}, "sites": [["Co", "1a", 0, 0, 0], ["Pt", "1c", 0.5, 0.5, 0], ["Zn", "2e", 0, 0.5, 0.5]], "relaxed_in": "r²SCAN", "starting_structure": "a calculated one from the Alexandria database"}, "ground_state": {"method": "r²SCAN", "program": "our DFT code", "energy_above_hull_meV_per_atom": 74, "magnetic_order": "antiferromagnetic"}, "notes_on_the_results": {"notes": ["Within 1.5 eV of the Fermi level the density of states, per eV and atom and averaged over about 0.1 eV, is highest (1.49) at −1.10 eV. It stays above half of that from −1.38 to −0.88 eV. Within 1.5 eV of the Fermi level it is lowest (0.23) at +0.35 eV.", "The rest of the states lies in shells that aren't named, such as most elements' outer s, or in no orbital, as between the atoms. At the Fermi level it is so large that the named shells are a poor description. Most metals' empty p shells aren't projected on, so their neighbours' counts and shares take in part of that weight.", "The remaining notes are on the crystal's structure and ground state.", "Another structure of this formula, one built by analogy with a form of RhPtZn₂, in space group Fm-3m, lies 13 meV per atom below the crystal."]}, "run_times": {"this_property": ["Our DFT code, r²SCAN single point with density of states (8 atoms, 450 k-points, 2,754-point k-mesh for the density of states, spin-polarised): 36 s on 16 vCPUs (Intel Xeon)."]}}